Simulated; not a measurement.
{"formula": "Cs2NaRhCl6", "space_group": "Fm-3m", "property": "effective masses", "method": {"name": "r²SCAN+rVV10 without spin–orbit coupling or phonons, as the bare bands' conductivity masses, averaged over each edge's carriers at 300 K", "program": "The DFT code and BoltzTraP2 26.3.1"}, "notes": ["The distance to the next band is the least at one k-point, among the states within 0.1 eV of the edge.", "Spin–orbit coupling splits a degenerate valence top, and in our tests on nine cubic crystals made the holes' density-of-states mass 1.8 times lighter.", "The remaining notes are on the crystal's structure and ground state.", "In our tests on compounds of Rh, Ir, Pd, Pt or Au with oxygen or a halogen, the gap in r²SCAN+rVV10 was typically 30 to 50% narrower than HSE06's, which may itself be too wide."], "caution": "Some of these results are doubtful; see the notes after them.", "structure": {"cell": {"a": 10.195}, "sites": [["Cs", "8c", 0.25, 0.25, 0.25], ["Na", "4a", 0, 0, 0], ["Rh", "4b", 0.5, 0.5, 0.5], ["Cl", "24e", 0.2687, 0, 0]], "relaxed_in": "r²SCAN+rVV10", "starting_structure": "a calculated one from the Alexandria database"}, "values": {"electron_mass_mₑ": 0.86, "electron_density_of_states_mass_mₑ": 1.7, "effective_density_of_conduction_states_at_300_K_per_cm3": 5.6e+19, "conduction_bottom_at": "X", "distance_to_the_next_conduction_band_eV": 0.63, "hole_mass_mₑ": 4.8, "hole_density_of_states_mass_mₑ": 16, "effective_density_of_valence_states_at_300_K_per_cm3": 1.6e+21, "valence_top_at": "X", "distance_to_the_next_valence_band_eV": 0.0}, "ground_state": {"method": "r²SCAN+rVV10", "program": "dft", "energy_above_hull_meV_per_atom": 0, "magnetic_order": "none"}, "notes_on_the_results": {"notes": ["Two bands meet at the valence top, to within 5 meV.", "The gap of these bands, 1.70 eV, is well under HSE06's with spin–orbit coupling, 2.97, but HSE06 can overstate the gaps of such compounds, so either may be the nearer."], "on_the_method": {"known_error": "We have no test on bands as narrow as its holes', whose masses depend strongly on the functional, and whose real carriers often hop as small polarons."}}, "run_times": {"this_property": ["r²SCAN+rVV10 single point with band energies, 3 runs (10 atoms, 4×4×4 k-mesh): from 6 s (bands at 11 k-points) to 8 s (bands at 16 k-points) on 4 vCPUs (Intel Xeon), summing to 21 s.", "r²SCAN+rVV10 single point with band energies, 4 runs (10 atoms, 4×4×4 k-mesh): from 10 s (bands at 92 k-points) to 23 s (bands at 320 k-points) on 16 vCPUs (Intel Xeon), summing to 57 s.", "BoltzTraP2, band interpolation and Boltzmann transport (10 atoms, 4 bands, 170 irreducible k-points): 8 s on 4 vCPUs (AMD EPYC).", "Together these used 17 vCPU-minutes."]}}